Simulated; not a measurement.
{"formula": "KTlCa2F8", "space_group": "Pmmm", "property": "Bader charges", "method": {"name": "r²SCAN, with Bader's analysis of the density", "program": "our DFT code", "known_error": "In our tests on over 100 crystals, our DFT code's and VASP's mean charges of an element differed by 0.01 e in the median, and by about 0.3 e at most, in perchlorates, where our DFT code's match a calculation with all the electrons."}, "notes": ["Sites are numbered by element in the order of the structure's list, and are given only where an element's atoms differ by 0.05 e or more.", "A Bader charge is not an oxidation state: in a salt it's usually smaller, and in an alloy it also counts how the atoms share the space.", "Our own script averages the atoms' charges, and gives any maximum of the density on a bond between two like atoms of a non-metal or metalloid to those atoms.", "The values leave out spin–orbit coupling.", "The remaining notes are on the crystal's structure and ground state.", "The gap of a halide in r²SCAN is typically 25 to 35% too narrow, by our tests."], "values": {"mean_charges_e": {"K": 0.88, "Tl": 1.96, "Ca": 1.7, "F": -0.78}, "charges_of_unlike_sites_e": {"F1": -0.84, "F2": -0.77, "F3": -0.76}, "mean_basin_volumes_Å3": {"K": 16.5, "Tl": 14.6, "Ca": 11.9, "F": 14.5}}, "structure": {"cell": {"a": 4.01, "b": 5.576, "c": 7.693}, "sites": [["K", "1a", 0, 0, 0], ["Tl", "1c", 0, 0, 0.5], ["Ca", "2t", 0.5, 0.5, 0.2431], ["F", "2o", 0.5, 0.2753, 0], ["F", "2p", 0.5, 0.2348, 0.5], ["F", "4u", 0, 0.2603, 0.2838]], "relaxed_in": "r²SCAN", "starting_structure": "a calculated one from the Alexandria database"}, "ground_state": {"method": "r²SCAN", "program": "our DFT code", "energy_above_hull_meV_per_atom": 50, "magnetic_order": "none"}, "run_times": {"this_property": ["Our DFT code, r²SCAN single point with Bader charges (12 atoms, 210 k-points): 15 s on 4 vCPUs (Intel Xeon)."]}}